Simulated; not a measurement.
{"formula": "SrCaCuSe3", "space_group": "Cmcm", "property": "relaxed structure and formation energy", "method": {"name": "r²SCAN+rVV10", "program": "dft"}, "notes": ["A learned potential took the relaxation's first steps, and DFT finished it. No distortion of lower symmetry was looked for, except any that an order of spins or orbitals brings, so the crystal may be unstable against one.", "The hull is built from a list of measured and predicted phases of these elements, in the same method. Most of those were relaxed by a learned potential and then loosely by DFT, which in a few left the potential's cell as it was.", "In our tests the cohesive energies of 22 transition metals missed by 0.4 eV per atom on average, and a compound carries its elements' errors in proportion.", "The states at the Fermi level are averaged over about 0.1 eV.", "A label such as Se1 counts that element's sites, in the structure's order.", "Our list of phases has no other structure of this formula, so none was compared."], "structure": {"cell": {"a": 4.094, "b": 13.177, "c": 10.886}, "sites": [["Sr", "4c", 0, 0.2512, 0.25], ["Ca", "4a", 0, 0, 0], ["Cu", "4c", 0, 0.5321, 0.25], ["Se", "4c", 0, 0.9314, 0.25], ["Se", "8f", 0, 0.3541, 0.5744]], "relaxed_in": "r²SCAN+rVV10", "before_relaxation": {"source": "a calculated one from the Alexandria database", "space_group": "Cmcm", "cell": {"a": 4.138, "b": 13.377, "c": 11.058}, "sites": [["Sr", "4c", 0, 0.2486, 0.25], ["Ca", "4a", 0, 0, 0], ["Cu", "4c", 0, 0.5296, 0.25], ["Se", "4c", 0, 0.929, 0.25], ["Se", "8f", 0, 0.3556, 0.5765]]}}, "values": {"formation_energy_eV_per_atom": -1.544, "energy_above_hull_meV_per_atom": 94, "cohesive_energy_eV_per_atom": 4.28, "band_gap_eV": 0.0, "states_at_fermi_level_per_eV_per_atom": 0.66, "unenhanced_sommerfeld_coefficient_mJ_per_K2_per_mol_of_atoms": 1.56, "density_g_per_cm3": 4.84, "volume_Å3_per_atom": 24.47, "magnetic_order": "none", "dimensions_of_bonding": 3, "is_polar": false, "nearest_neighbours_Å": {"Cu–Se": 2.43, "Ca–Se": 2.87, "Sr–Se": 3.13}, "neighbours": {"Sr": "8 Se (6 at 3.13 and 2 at 3.78 Å) and 3 Cu (2 at 3.54 and 1 at 3.70 Å) [1 more Se at 4.21 Å]", "Ca": "6 Se (2 at 2.87 and 4 at 2.92 Å) [CaSe₆ octahedron, angles 87 to 93°]", "Cu": "4 Se (2 at 2.43 and 2 at 2.44 Å) [CuSe₄ tetrahedron, angles 104 to 114°]", "Se1": "2 Cu at 2.44 Å (114° apart), 2 Ca at 2.87 Å and 2 Sr at 3.13 Å", "Se2": "1 Cu at 2.43 Å, 2 Ca at 2.92 Å and 3 Sr (2 at 3.13 and 1 at 3.78 Å)"}, "shortest_distances_of_other_pairs_Å": {"Ca–Cu": 3.43}, "lowest_mixture_of_other_formulas": [{"formula": "CaSe", "space_group": "Fm-3m", "share_of_atoms": 0.333, "formation_energy_eV_per_atom": -2.337, "structure_is_from": "the Materials Project"}, {"formula": "CuSe", "space_group": "P-3m1", "share_of_atoms": 0.333, "formation_energy_eV_per_atom": -0.189, "structure_is_from": "our own calculations"}, {"formula": "SrSe", "space_group": "Fm-3m", "share_of_atoms": 0.333, "formation_energy_eV_per_atom": -2.388, "structure_is_from": "the Materials Project"}], "energy_above_that_mixture_meV_per_atom": 94}, "notes_on_the_results": {"notes": ["Through its 8 Se, Sr shares faces with 2 Sr, edges with 4 Sr, 6 Ca and 3 Cu, and corners with 4 Ca and 4 Cu. Through its 6 Se, Ca shares edges with 6 Sr, 2 Ca and 4 Cu, and corners with 4 Sr and 2 Ca (Ca–Se–Ca 143°). Through its 4 Se, Cu shares edges with 3 Sr and 4 Ca, and corners with 4 Sr and 2 Cu (Cu–Se–Cu 114°).", "The formation energy is relative to fcc Sr (ferromagnetic in r²SCAN+rVV10, unlike the real metal; the moments lower that metal by about 8 meV per Sr atom), fcc Ca, fcc Cu and trigonal Se.", "No lower state came from starting with parallel or opposed spins. The first, coarse run had moments, which died in the relaxation."], "on_the_method": {"known_error": "On compounds with a large volume per atom in our tests, it missed measured formation enthalpies by 0.06 eV per atom and volumes by 1.7% on average. Its competing phases and elements may have used any of our builds. Put on one zero, their energies agreed within 0.13 meV per atom in nine of ten, but about one magnetic run in fifty ended in another state."}}, "run_times": {"relaxation_and_ground_state": ["The learned potential PET-MAD, first guess at the structure, which DFT may not use (12 atoms): 8 s on 4 vCPUs (Intel Xeon).", "r²SCAN+rVV10 single point, 3 runs (12 atoms): from 14 s (108 k-points, light settings) to 22 s (40 k-points, spin-polarised) on 4 vCPUs (AMD EPYC), summing to 55 s.", "r²SCAN+rVV10 single point, 9 runs: from 11 s (12 atoms, 108 k-points, spin-polarised, light settings) to 26 s (24 atoms, 72 k-points, spin-polarised, light settings) on 16 vCPUs (AMD EPYC), summing to 2.5 min.", "r²SCAN+rVV10 relaxation, 2 runs (12 atoms, 144 k-points, spin-polarised, 6 steps): 34 to 39 s each on 16 vCPUs (AMD EPYC).", "r²SCAN+rVV10 single point with band energies (12 atoms, 180 k-points, bands at 160 k-points): 22 s on 16 vCPUs (AMD EPYC).", "Together these used 70 vCPU-minutes."]}}